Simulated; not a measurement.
{"formula": "In7AlSb8", "space_group": "F-43m", "property": "a calculation that gave no result", "of": {"calculation": "a search for hops corrected by DFT", "settings": {"ion": "Sb", "by": "interstitial", "charge": 0, "directions": 1}}, "method": {"name": "a search for hops corrected by DFT, for the crystal as relaxed in r²SCAN+rVV10", "program": "UPET 0.3.1, and the DFT code"}, "notes": ["The remaining notes are on the crystal's structure and ground state.", "The ground state's two gaps alone don't show whether spin–orbit coupling has inverted the bands.", "With spin–orbit coupling a gap in r²SCAN+rVV10 is usually too narrow, unless the bands are inverted, so it needn't be nearer the real one than the gap without."], "caution": "The crystal's structure or ground state is in some doubt; see the notes after the results.", "structure": {"cell": {"a": 12.947}, "sites": [["In", "4a", 0, 0, 0], ["In", "24g", 0.0008, 0.25, 0.25], ["Al", "4b", 0.5, 0.5, 0.5], ["Sb", "16e", 0.3792, 0.3792, 0.3792], ["Sb", "16e", 0.875, 0.875, 0.875]], "relaxed_in": "r²SCAN+rVV10", "starting_structure": "an ordered model of a disordered alloy, made by putting other elements into a structure from the Materials Project or the Crystallography Open Database and relaxing it with the learned potential PET-OMat"}, "ground_state": {"method": "r²SCAN+rVV10", "program": "dft", "energy_above_hull_meV_per_atom": 5, "magnetic_order": "none"}, "notes_on_the_results": {"notes": ["No barrier is given for interstitial Sb in a neutral cell, since DFT didn't settle the saddle in 10 steps from the learned potential's structure. The search ran in the learned potential PET-MAD, in a supercell of 64 atoms that repeats every 12.9 Å, with the crystal's lattice held. The supercell is neutral, but its interstitial may pass charge to the crystal's bands, and a real one may be charged. As the potential relaxes it, without DFT, the interstitial can rest in several forms. Form A is a pair of Sb atoms 2.77 Å apart that share one Sb1 site. Form B, which is 0.15 eV higher, is at (0.10, 0.10, 0.54), with 1 Al at 2.55 Å and 2 Sb at 2.74 to 3.06 Å. Form C, which is 0.22 eV higher, is a pair of Sb atoms 2.78 Å apart that share one Sb1 site. Form D, which is 0.21 eV higher, is at (0.25, 0.25, 0.75), with 4 Sb at 2.94 Å and 6 In at 3.34 Å. In r²SCAN+rVV10, with the potential's correction for the cell's size, form A is the lowest, and form B is 0.12 eV higher. Energies are counted from the interstitial's lowest form, and the potential's values, with the same correction for the cell's size, are in brackets. Those, and the lengths of the hops, come from structures that the potential relaxed and DFT didn't. The interstitial's hop calculated in r²SCAN+rVV10 is one from form A to form A, in which 3 atoms move together, by 2.10, 1.50 and 1.50 Å, with its saddle at 0.44 eV (0.45). DFT's steps broke off before they had settled the saddle at 0.44 eV, so that energy is only the last step's, and is no result. The potential's own energies, on structures that it relaxed and DFT didn't, give 0.45 eV. Taken as they stand, DFT's give a path in all three directions at 0.44 eV, which includes +0.02 eV for the cell's size, from structures that the potential relaxed and DFT didn't. That figure comes from a run that broke down, so it is no result. The path also needs 2 other kinds of hop, with lower saddles, which only the potential calculated. For such a defect a potential can be much farther from DFT than for a simple ion in a salt. In the supercell the potential has 0.43 eV for the saddle that limits its own easiest path, and on the same structures, with no atom moved, a second potential, PET-OMat, has 0.46 eV.", "The remaining notes are on the crystal's structure and ground state.", "In r²SCAN+rVV10, a gap as narrow as this crystal's is often half the real one, or less."]}, "run_times": {"this_calculation": ["The learned potential PET-MAD, relaxations and nudged elastic bands for an interstitial's hops (65 atoms, at least 16 paths, minima and saddles relaxed again with 257 atoms): 38 min on 16 vCPUs (AMD EPYC).", "The learned potential PET-MAD, finite-difference Hessian to precondition DFT's steps, 3 runs (65 atoms): 56 s each on 4 vCPUs (AMD EPYC), summing to 2.8 min.", "r²SCAN+rVV10 single point, 15 runs (65 atoms, 4 k-points, spin-polarised): 35 to 85 s each on 16 vCPUs, summing to 13 min.", "Together these used 14 vCPU-hours."]}}